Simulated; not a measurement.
{"formula": "Bi2Ga4O9", "space_group": "Pbam", "property": "relaxed structure and ground state", "method": {"name": "r²SCAN+D3", "program": "dft", "in_general": "The crystal is relaxed with density functional theory in a plane-wave PAW code, using r²SCAN+D3, with spin. That is r²SCAN, a meta-GGA functional, with the D3(BJ) correction for dispersion forces. DFT starts from a learned potential's guess (PET-MAD or PET-OMat) where that lies near the starting structure, and from the starting structure too where the guess goes far. A few collinear magnetic orders are tried wherever a moment survives, and the relaxation keeps the starting symmetry unless such an order lowers it. All this is at 0 K, for perfectly ordered crystals, without zero-point energy, spin–orbit coupling or a Hubbard U. D3 adds an attraction between pairs of atoms, whose strength goes by their elements and their numbers of neighbours. It is used with Becke–Johnson damping and without its three-body term. D4 has one, but its pair terms differ too, since they depend on charges and have other fitted numbers. In the binding between layers, chains or molecules, that difference outweighed the triples in about half of 38 crystals that we compared. For some elements the pairs' strength can change abruptly with the number of neighbours, which put steps of up to 75 meV per atom in the energies of their measured crystals as we scaled the cells. Such steps turned up with Cr, Mn, Fe, Co, Ni, Ge, Mo, Tc, Ru, Pd, In, Sn, W, Re, Tl and Pb, though seldom with some of them.", "caveats": ["Spin–orbit coupling, which is left out, may narrow this gap. In our tests on 266 insulators with bismuth, pooled over methods from PBE and r²SCAN to hybrids and G₀W₀, it took 0.45 eV off the gap in the median, and up to 1.7."]}, "values": {"volume_Å3_per_atom": 12.87, "density_g_per_cm3": 7.23, "formation_energy_eV_per_atom": -1.875, "band_gap_eV": 3.4, "least_direct_gap_eV": 3.42, "magnetic_order": "none"}, "structure": {"cell": {"a": 7.921, "b": 8.28, "c": 5.888}, "sites": [["Bi", "4g", 0.1722, 0.3312, 0], ["Ga", "4e", 0, 0, 0.2578], ["Ga", "4h", 0.1492, 0.6643, 0.5], ["O", "2d", 0, 0.5, 0.5], ["O", "4g", 0.148, 0.0693, 0], ["O", "4h", 0.1314, 0.0941, 0.5], ["O", "8i", 0.1309, 0.7935, 0.2425]], "relaxed_in": "r²SCAN+D3", "starting_structure": "a measured one from the Crystallography Open Database", "before_relaxation": {"space_group": "Pbam", "cell": {"a": 7.93, "b": 8.305, "c": 5.898}, "sites": [["Bi", "4g", 0.1744, 0.3284, 0], ["Ga", "4e", 0, 0, 0.2588], ["Ga", "4h", 0.1482, 0.6622, 0.5], ["O", "2d", 0, 0.5, 0.5], ["O", "4g", 0.1471, 0.0722, 0], ["O", "4h", 0.1341, 0.0935, 0.5], ["O", "8i", 0.1305, 0.7922, 0.2432]]}}, "measured": ["Measured at 300 K: a = 7.930 Å, b = 8.305 Å and c = 5.898 Å (Liu et al., Inorganic Chemistry, 2015; COD 4342602). The relaxed volume is 0.6% smaller. In the measured cell, the relaxed fractional coordinates put every atom within 0.03 Å of its measured place."], "notes_on_the_results": {"notes": ["Relaxed Bi₂Ga₄O₉: space group Pbam, 30 atoms in the primitive cell, 12.87 Å³ per atom, 7.23 g/cm³", "Neighbours: Bi has 6 O (4 at 2.14 to 2.43 and 2 at 2.98 Å) [4 more O at 3.53 to 3.55 Å]. Ga1 has 6 O (2 at 1.93 and 4 at 2.00 Å) [GaO₆ octahedron, angles 81 to 97°]. Ga2 has 4 O (1 at 1.80, 1 at 1.83 and 2 at 1.86 Å) [GaO₄ tetrahedron, angles 105 to 113°]. O1 has 2 Ga at 1.80 Å (180° apart). O2 has 2 Ga at 2.00 Å and 2 Bi at 2.18 and 2.43 Å. O3 has 3 Ga (1 at 1.83 and 2 at 1.93 Å). O4 has 2 Ga at 1.86 and 2.00 Å and 2 Bi at 2.14 and 2.98 Å. The shortest Ga–Ga distance is 2.85 Å, Bi–Ga 3.32 Å and Bi–Bi 3.91 Å.", "Formation energy: −1.875 eV per atom, from rhombohedral Bi (space group R-3m), α-Ga (space group Cmce) and O₂ molecules.", "Magnetism: no moments survive from a start with parallel spins.", "Band gap (r²SCAN+D3): 3.40 eV, indirect, from a point near k = (0, 0.22, 0) to the zone-boundary point k = (0, 0, 0.5). The least direct gap is 3.42 eV, at the zone-boundary point k = (0, 0, 0.5). Spin–orbit coupling, which is left out, may narrow this gap. In our tests on 266 insulators with bismuth, pooled over methods from PBE and r²SCAN to hybrids and G₀W₀, it took 0.45 eV off the gap in the median, and up to 1.7. Here k is in the reciprocal axes of the conventional cell."]}, "run_times": {"this_calculation": ["r²SCAN+D3 single point (30 atoms, 24 k-points, spin-polarised): 17 s on 4 vCPUs (AMD EPYC).", "r²SCAN+D3 single point (30 atoms, 120 k-points): 11 s on 16 vCPUs (AMD EPYC).", "r²SCAN+D3 relaxation (30 atoms, 24 k-points, 6 steps): 9 s on 16 vCPUs (AMD EPYC).", "r²SCAN+D3 single point with band energies, 2 runs (30 atoms, 24 k-points): 8 s (bands at 18 k-points) and 22 s (bands at 56 k-points) on 16 vCPUs.", "s-dftd3, D3 dispersion energies at several volumes (30 atoms): 2 s on 4 vCPUs (AMD EPYC).", "Together these used 15 vCPU-minutes."]}}